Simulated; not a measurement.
{"formula": "Ru2VGe", "space_group": "Fm-3m", "property": "relaxed structure and ground state", "method": {"name": "OFR2", "program": "VASP 6.6.1", "in_general": "The crystal is relaxed with density functional theory in VASP, a plane-wave PAW code, using OFR2, a meta-GGA functional that takes the density's Laplacian in place of the orbitals' kinetic energy, with spin. DFT starts from a learned potential's guess (PET-MAD or PET-OMat) where that lies near the starting structure, and from the starting structure too where the guess goes far. A few collinear magnetic orders are tried wherever a moment survives, and the relaxation keeps the starting symmetry unless such an order lowers it. All this is at 0 K, for perfectly ordered crystals, without zero-point energy, spin–orbit coupling, a Hubbard U or long-range dispersion forces. VASP gives the energies, forces and stresses, and our own optimiser moves the atoms and the cell, with the stress corrected for the finite cutoff. In our tests 14 of 17 magnets with up to four atoms gave a result, for 4 to 38 core-hours each, and most larger ones hadn't after three hours on 16 CPUs. Its stress missed its energy's slope by enough to move the volumes of elemental H, Mn and Fe by 4 to 5%, and its forces on Zr were noisy by up to 0.08 eV/Å. Two elements that it doesn't take here converged in it to energies that seem too low by over 0.1 eV per atom, and a compound could do the same.", "caveats": ["In our tests this functional took one or more elements, which it isn't run on, to energies that seem too low by over 0.1 eV per atom. A compound could do the same."]}, "caution": "Some of these results are doubtful; see the notes after them.", "values": {"volume_Å3_per_atom": 13.25, "density_g_per_cm3": 10.2, "formation_energy_eV_per_atom": -0.363, "band_gap_eV": 0.0, "magnetic_order": "ferromagnetic", "net_spin_moment_μB_per_formula_unit": 1.0, "largest_atomic_spin_moment_μB": 0.95}, "structure": {"cell": {"a": 5.963}, "sites": [["Ru", "8c", 0.25, 0.25, 0.25], ["V", "4a", 0, 0, 0], ["Ge", "4b", 0.5, 0.5, 0.5]], "relaxed_in": "OFR2", "starting_structure": "a calculated one from the Materials Project", "before_relaxation": {"space_group": "Fm-3m", "cell": {"a": 5.99}, "sites": [["Ru", "8c", 0.25, 0.25, 0.25], ["V", "4a", 0, 0, 0], ["Ge", "4b", 0.5, 0.5, 0.5]]}}, "notes_on_the_results": {"notes": ["Relaxed Ru₂VGe: space group Fm-3m, 4 atoms in the primitive cell, 13.25 Å³ per atom, 10.20 g/cm³", "Neighbours: Ru has 4 Ge at 2.58 Å, 4 V at 2.58 Å and 6 Ru at 2.98 Å. V has 8 Ru at 2.58 Å and 6 Ge at 2.98 Å. Ge has 8 Ru at 2.58 Å and 6 V at 2.98 Å.", "Formation energy: −0.363 eV per atom, from hcp Ru (space group P6_3/mmc), bcc V (space group Im-3m) and Ge (space group Fd-3m).", "Magnetism: undecided, since the lowest states are too close to rank with confidence. One has opposed spins and no net moment, and the results here are for another, which is ferromagnetic, with a net moment of 1.00 μB per formula unit (μ₀M = 0.220 T). The moments within atomic spheres, whose radii are about 0.4 of each atom's shortest bond and so grow with it, are Ru −0.03, V 0.95 μB.", "This is the lowest state found from six collinear starts. On the structure relaxed from parallel spins, rougher runs with fewer k-points give the states these energies in meV per V, by the share of V–V pairs that are opposed: parallel, 0; 2/3 at 4.22 Å and none at 5.96 Å, +3.3; 1/3 at 4.22 Å and 1/3 at 5.96 Å, +13.3; 2/3 at 4.22 Å and 1/3 at 5.96 Å, +25. With each relaxed and with the full k-points, the best other state lies 5.0 meV per V higher. The list leaves out further states, from +37 up.", "Band gap (OFR2): none, so it is a metal. The density of states at the Fermi level, averaged over about 0.1 eV, is 0.68 per eV per atom. Its spin polarisation is 99%, in favour of the majority spin. It is on the verge of being a half-metal, and isn't counted as one: the minority spin has a gap of 0.27 eV, with the Fermi level within 0.05 eV of its lower edge."]}, "run_times": {"this_calculation": ["The learned potential PET-OMat, first guess at the structure, which DFT may not use (4 atoms): 8 s on 4 vCPUs (Intel Xeon).", "VASP, OFR2 single point, 6 runs (light settings): from 40 s (4 atoms, 432 k-points) to 3.9 min (8 atoms, 216 k-points, spin-polarised) on 4 vCPUs, summing to 9.7 min.", "VASP, OFR2 single point, 3 runs (spin-polarised): from 5.0 min (16 atoms, 128 k-points, light settings) to 11 min (8 atoms, 1,372 k-points) on 16 vCPUs, summing to 24 min.", "The learned potential PET-OMat, finite-difference Hessian to precondition DFT's relaxation, 3 runs: from 8 s to 14 s (both of those: 4 atoms) on 4 vCPUs (AMD EPYC), summing to 31 s.", "VASP, OFR2 relaxation (4 atoms, 7×7×7 k-mesh, spin-polarised, 3 steps): 3.7 min on 4 vCPUs (Intel Xeon).", "VASP, OFR2 relaxation, 2 runs (4 atoms, spin-polarised, 3 steps): 16 min (13×13×13 k-mesh) and 19 min (14×14×14 k-mesh) on 16 vCPUs.", "VASP, OFR2 relaxation (8 atoms, 1,372 k-points, spin-polarised, 4 steps): 21 min on 32 vCPUs (AMD EPYC).", "VASP, OFR2 single point with band energies (4 atoms, 14×14×14 k-mesh, bands at 91 k-points, spin-polarised): 4.2 min on 16 vCPUs (AMD EPYC).", "Together these used 29 vCPU-hours."]}}